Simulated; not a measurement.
{"material": "amorphous SiO₂/largely crystalline HfO₂ with an oxide layer of 75% Mg and 25% Ba", "family": "dipole layers between amorphous silica and largely crystalline hafnia", "design": {"dopant": "Mg", "codopant": "Ba", "share": 25}, "added_cations_1e14_per_cm2": {"Ba": 1.81, "Mg": 5.44}, "method": "Learned potentials made this structure. NEP89 quenched the two films, and PET-MAD relaxed them, and then, with every mass set to 25 u, melted the middle of the stack at 5000 K, held it at 3200 K for 4.5 ps, cooled it to 1400 K in 9 ps and then to 100 K, and relaxed it. r²SCAN at 500 eV (PAW, Γ point, dipole correction) then relaxed it for up to 12 steps, towards 0.12 eV/Å. Atoms tagged 0 stayed where the potentials put them, and those tagged 2 moved as one body. The undoped stacks' and crystalline oxides' values were calculated beforehand in the DFT code, with the same PAW files. A threshold shift is the vacuum step of a blank, which is the same stack with a layer of HfO₂, less this stack's.", "check_against_measurements": "This method missed its check: for six elements, differences between mean shifts were 0.32 V off, where 0.25 was allowed and predicting no change gives 0.44. That supports a large change's direction, and not its size. The other quantities are unchecked. No measured shift was compared for Ba.", "limits": "There is no silicon channel, gate metal or fixed charge, and the layer was put at the interface by hand. The potentials have no explicit long-range electrostatics. PET-MAD's energies favour large dipoles more than r²SCAN's do, so it probably exaggerates differences between layers. The slab's free faces can set its gap. The melt's height is fixed by an assumed volume for each oxide, which the added thickness mostly repeats.", "note": "This is one small glass. Its step scatters from glass to glass by 0.6 to 1.2 V, depending on the layer, so only the mean of many is a prediction. A state's shares are as the DFT code divides it among the atoms, and another division would give other shares.", "zero_of_the_shifts": "The blank only adds HfO₂ to HfO₂, which should shift nothing, yet its vacuum step lies 0.26 ± 0.05 V from that of the stack with no layer, for an unknown cause. So the zero of these shifts is unsure by about that much, and those from the blank were mostly more negative than the measured ones.", "threshold_shift_of_all_cells_V": {"mean": -0.705, "standard_error": 0.079, "cells": 128, "mean_from_the_stack_with_no_layer": -0.441}, "r2SCAN": {"vacuum_step_hafnia_less_silica_eV": -1.276, "slab_gap_eV": 4.157, "highest_filled_state_shares": {"Si": 0.05, "O": 0.93, "Hf": 0.0, "Ba": 0.02, "Mg": 0.0}, "lowest_empty_state_shares": {"Si": 0.0, "O": 0.42, "Hf": 0.58, "Ba": 0.0, "Mg": 0.0}, "threshold_shift_V": -0.264, "largest_force_left_eV_per_angstrom": 0.105, "dopants": {"Ba": {"effective_coordination_number": 5.29, "oxygen_bond_angstrom": 2.708, "share_of_its_oxygens_on_Si": 1.0, "share_of_its_oxygens_on_Hf": 0.33}, "Mg": {"effective_coordination_number": 4.77, "oxygen_bond_angstrom": 2.038, "share_of_its_oxygens_on_Si": 0.54, "share_of_its_oxygens_on_Hf": 0.62}}, "Si_O_Si_bridges": 40, "oxygens_on_one_Si": 16, "O_O_bonds": 0}, "structure_from_the_learned_potentials": {"cell_angstrom": [10.5, 10.5, 29.0], "elements": "Si O Si O O O O Si Si Si O Si Si O O O O O Si O O O Si Si O O Si O O Si Si O Si O O O O O Si O O Si O O O O O Si Si O O O O Si Si O O O O O O Si Si O O O O Si O Si O O O Hf Hf O Hf Hf O Hf Hf O O O O O O O O O Hf Hf Hf O O O O O O O Hf Hf Hf Hf O O O O Hf O O O Hf O O Hf O O O O O Hf O O O O O Hf O O O O Hf O Hf Hf Hf Hf O O O O O Hf O Ba Mg O O Mg Mg O Mg O O O O Mg Ba Mg", "tags": "1111100100001101100111010101011000010011100001010010110000011100101110112221112112112111112221111212111212121111121222121121221211121111121112211111111111111111", "positions_angstrom": [[7.483, 5.698, 10.181], [8.474, 9.529, 14.104], [1.816, 4.412, 11.057], [0.711, 4.977, 14.351], [7.195, 0.362, 10.115], [4.228, 0.771, 6.382], [3.615, 0.023, 8.736], [10.372, 6.661, 10.525], [8.544, 1.323, 6.497], [1.654, 8.799, 7.002], [7.317, 7.693, 6.479], [6.32, 3.353, 6.534], [7.264, 6.55, 13.053], [7.588, 4.094, 9.848], [10.498, 6.438, 8.923], [6.669, 5.831, 11.655], [8.787, 6.461, 10.7], [3.289, 8.769, 6.833], [4.272, 9.977, 7.351], [5.201, 0.222, 11.975], [10.06, 2.063, 11.834], [6.509, 8.005, 13.007], [1.027, 1.058, 6.213], [6.147, 3.408, 9.467], [3.034, 5.487, 8.398], [5.749, 2.416, 10.68], [7.544, 6.204, 7.121], [0.428, 7.864, 11.379], [8.376, 9.32, 8.362], [1.945, 4.018, 14.083], [4.308, 0.286, 14.85], [3.107, 3.1, 7.508], [0.102, 6.146, 7.343], [7.594, 2.522, 5.949], [7.888, 10.376, 6.082], [7.216, 1.134, 16.654], [9.104, 5.886, 6.814], [1.35, 9.315, 8.543], [0.266, 0.664, 11.346], [9.763, 10.493, 10.27], [0.438, 5.268, 11.308], [2.081, 4.222, 8.043], [1.308, 1.248, 7.818], [0.946, 4.78, 7.036], [2.177, 1.953, 5.435], [8.454, 3.885, 12.954], [8.712, 1.345, 8.142], [6.389, 1.022, 11.349], [7.343, 9.203, 7.082], [6.665, 4.953, 6.541], [1.802, 2.565, 14.853], [1.139, 9.95, 5.955], [0.501, 10.344, 12.69], [3.99, 5.842, 9.662], [8.544, 0.18, 9.266], [5.803, 9.532, 7.474], [6.145, 2.661, 8.012], [0.892, 7.412, 6.693], [7.179, 6.339, 8.7], [8.838, 6.826, 13.316], [1.612, 3.719, 9.58], [8.83, 2.345, 12.93], [2.012, 0.276, 8.93], [4.918, 3.121, 5.697], [3.114, 5.387, 11.009], [10.025, 1.533, 5.853], [1.686, 0.722, 10.46], [6.994, 8.971, 14.236], [5.146, 4.665, 9.578], [3.613, 2.255, 6.208], [4.449, 7.316, 9.862], [7.468, 1.531, 12.483], [1.983, 9.475, 21.716], [8.989, 7.804, 22.847], [0.25, 5.367, 21.238], [0.216, 6.085, 19.246], [9.002, 2.449, 20.63], [9.003, 2.246, 16.458], [8.998, 4.378, 21.744], [3.603, 5.753, 16.406], [5.5, 7.666, 19.159], [7.24, 6.559, 22.974], [5.642, 1.654, 18.653], [9.029, 1.529, 18.541], [5.487, 1.412, 22.421], [0.326, 0.995, 16.523], [9.005, 9.483, 17.686], [3.688, 7.563, 15.37], [7.584, 3.766, 16.473], [5.443, 6.87, 17.256], [3.73, 0.076, 22.254], [7.231, 0.076, 22.265], [5.486, 7.812, 22.84], [3.711, 8.8, 19.374], [3.749, 3.443, 20.211], [3.924, 10.123, 16.337], [7.236, 6.129, 19.259], [3.742, 8.998, 23.557], [7.31, 0.867, 20.422], [8.99, 1.408, 22.437], [0.18, 0.074, 18.494], [1.726, 2.64, 16.945], [3.795, 0.255, 18.406], [3.75, 5.371, 21.237], [3.712, 6.218, 19.298], [1.988, 1.412, 22.419], [8.919, 6.622, 17.059], [1.978, 6.905, 21.04], [7.044, 5.771, 16.391], [3.769, 0.908, 20.395], [5.592, 9.588, 18.027], [6.693, 5.704, 14.364], [2.002, 2.488, 20.658], [5.5, 4.384, 21.734], [5.624, 9.809, 14.571], [0.229, 0.074, 22.264], [5.48, 6.904, 21.034], [3.739, 6.557, 22.977], [4.941, 1.783, 14.912], [0.235, 8.994, 23.565], [3.321, 4.764, 14.589], [7.327, 0.086, 18.504], [7.229, 8.997, 23.565], [5.231, 4.507, 16.55], [1.999, 4.382, 21.735], [0.24, 6.553, 22.984], [7.257, 3.427, 20.215], [7.254, 5.368, 21.236], [0.249, 3.419, 20.237], [1.887, 7.087, 17.142], [2.23, 4.546, 17.189], [5.488, 9.477, 21.705], [5.65, 2.518, 16.746], [0.21, 8.684, 19.397], [2.203, 8.795, 15.896], [8.961, 7.501, 19.024], [5.501, 2.492, 20.645], [1.986, 7.807, 22.845], [1.799, 1.569, 18.736], [2.885, 10.333, 14.197], [0.127, 0.832, 20.431], [8.992, 6.901, 21.039], [8.983, 9.471, 21.719], [2.025, 7.675, 19.122], [2.089, 3.586, 12.449], [3.605, 8.856, 11.663], [0.743, 0.828, 14.417], [3.692, 2.032, 17.175], [9.375, 1.871, 14.418], [0.352, 5.47, 17.32], [5.284, 8.587, 16.253], [7.344, 8.686, 19.469], [9.105, 8.524, 15.902], [7.11, 8.057, 15.628], [10.351, 3.582, 17.046], [0.44, 8.717, 15.036], [1.948, 9.636, 17.789], [10.058, 8.6, 13.094], [5.344, 3.751, 13.074], [9.845, 5.187, 13.073]]}, "structure_after_r2SCAN": {"cell_angstrom": [10.5, 10.5, 29.0], "elements": "Si O Si O O O O Si Si Si O Si Si O O O O O Si O O O Si Si O O Si O O Si Si O Si O O O O O Si O O Si O O O O O Si Si O O O O Si Si O O O O O O Si Si O O O O Si O Si O O O Hf Hf O Hf Hf O Hf Hf O O O O O O O O O Hf Hf Hf O O O O O O O Hf Hf Hf Hf O O O O Hf O O O Hf O O Hf O O O O O Hf O O O O O Hf O O O O Hf O Hf Hf Hf Hf O O O O O Hf O Ba Mg O O Mg Mg O Mg O O O O Mg Ba Mg", "tags": "1111100100001101100111010101011000010011100001010010110000011100101110112221112112112111112221111212111212121111121222121121221211121111121112211111111111111111", "positions_angstrom": [[7.5, 5.677, 10.175], [8.45, 9.515, 13.688], [1.789, 4.398, 11.015], [0.706, 4.795, 14.43], [7.209, 0.343, 10.122], [4.228, 0.771, 6.382], [3.615, 0.023, 8.736], [10.366, 6.644, 10.506], [8.544, 1.323, 6.497], [1.654, 8.799, 7.002], [7.317, 7.693, 6.479], [6.32, 3.353, 6.534], [7.269, 6.409, 13.085], [7.624, 4.08, 9.792], [10.498, 6.438, 8.923], [6.717, 5.684, 11.656], [8.781, 6.484, 10.706], [3.289, 8.769, 6.833], [4.272, 9.977, 7.351], [5.093, 0.222, 11.841], [9.97, 2.055, 11.632], [6.526, 7.841, 12.87], [1.027, 1.058, 6.213], [6.168, 3.417, 9.445], [3.034, 5.487, 8.398], [5.721, 2.409, 10.614], [7.544, 6.204, 7.121], [0.487, 7.855, 11.288], [8.376, 9.32, 8.362], [1.924, 3.838, 14.004], [4.23, 0.074, 14.506], [3.107, 3.1, 7.508], [0.102, 6.146, 7.343], [7.594, 2.522, 5.949], [7.888, 10.376, 6.082], [7.156, 0.728, 16.282], [9.104, 5.886, 6.814], [1.35, 9.315, 8.543], [0.253, 0.682, 11.235], [9.813, 10.426, 10.174], [0.434, 5.274, 11.307], [2.081, 4.222, 8.043], [1.308, 1.248, 7.818], [0.946, 4.78, 7.036], [2.177, 1.953, 5.435], [8.498, 3.861, 12.898], [8.712, 1.345, 8.142], [6.32, 1.012, 11.287], [7.343, 9.203, 7.082], [6.665, 4.953, 6.541], [1.776, 2.342, 14.657], [1.139, 9.95, 5.955], [0.476, 10.315, 12.531], [4.003, 5.819, 9.653], [8.544, 0.18, 9.266], [5.803, 9.532, 7.474], [6.145, 2.661, 8.012], [0.892, 7.412, 6.693], [7.179, 6.339, 8.7], [8.846, 6.74, 13.385], [1.572, 3.715, 9.548], [8.793, 2.312, 12.78], [2.012, 0.276, 8.93], [4.918, 3.121, 5.697], [3.118, 5.332, 10.99], [10.025, 1.533, 5.853], [1.705, 0.778, 10.431], [6.999, 8.956, 13.979], [5.167, 4.668, 9.554], [3.613, 2.255, 6.208], [4.464, 7.291, 9.834], [7.368, 1.567, 12.429], [1.938, 8.972, 21.275], [8.944, 7.301, 22.406], [0.205, 4.864, 20.797], [0.18, 5.658, 18.816], [8.958, 1.957, 20.207], [8.947, 1.878, 16.18], [8.954, 3.875, 21.303], [3.601, 5.471, 16.315], [5.362, 7.36, 18.796], [7.195, 6.056, 22.533], [5.6, 1.233, 18.284], [8.968, 1.083, 18.182], [5.442, 0.909, 21.98], [0.294, 0.645, 16.21], [9.01, 9.054, 17.328], [3.666, 7.236, 15.098], [7.493, 3.332, 16.24], [5.424, 6.602, 16.916], [3.685, -0.426, 21.812], [7.186, -0.427, 21.824], [5.442, 7.31, 22.399], [3.6, 8.383, 19.062], [3.705, 2.993, 19.778], [3.886, 9.824, 15.972], [7.254, 5.548, 18.66], [3.697, 8.496, 23.116], [7.255, 0.356, 19.99], [8.945, 0.905, 21.996], [0.132, -0.355, 18.099], [1.662, 2.328, 16.719], [3.698, -0.103, 18.011], [3.705, 4.868, 20.796], [3.666, 5.795, 18.754], [1.944, 0.909, 21.978], [8.942, 6.265, 16.65], [1.933, 6.402, 20.599], [7.03, 5.288, 16.478], [3.732, 0.484, 20.006], [5.467, 9.224, 17.726], [6.691, 5.567, 14.378], [1.964, 2.017, 20.275], [5.455, 3.882, 21.293], [5.535, 9.655, 14.191], [0.184, -0.429, 21.823], [5.435, 6.401, 20.593], [3.694, 6.054, 22.536], [4.823, 1.58, 14.628], [0.19, 8.491, 23.124], [3.325, 4.523, 14.461], [7.282, -0.39, 18.053], [7.184, 8.494, 23.124], [5.18, 4.139, 16.501], [1.954, 3.879, 21.294], [0.195, 6.05, 22.542], [7.211, 2.946, 19.801], [7.21, 4.866, 20.795], [0.204, 2.937, 19.825], [1.8, 6.735, 16.75], [2.19, 4.191, 16.95], [5.444, 8.974, 21.264], [5.594, 2.152, 16.452], [0.169, 8.262, 19.043], [2.175, 8.472, 15.517], [8.985, 7.08, 18.599], [5.451, 2.002, 20.23], [1.941, 7.304, 22.404], [1.752, 1.116, 18.402], [2.791, 10.109, 13.894], [0.068, 0.365, 20.025], [8.947, 6.398, 20.598], [8.938, 8.968, 21.278], [1.933, 7.252, 18.726], [1.978, 3.506, 12.363], [3.442, 8.855, 11.468], [0.731, 0.656, 14.227], [3.618, 1.667, 16.897], [9.395, 1.724, 14.186], [0.335, 5.12, 16.741], [5.25, 8.276, 15.844], [7.288, 8.175, 19.014], [9.087, 8.052, 15.475], [7.131, 8.181, 15.418], [10.27, 3.218, 16.786], [0.411, 8.423, 14.688], [1.908, 9.235, 17.423], [10.013, 8.593, 12.852], [5.326, 3.708, 12.984], [9.885, 5.135, 13.101]]}, "run_times": ["melt and quench of 2 cells with the learned potential PET-MAD, 64 runs (160 atoms): 1,922 to 4,741 s each on 4 vCPUs (AMD EPYC, Intel Xeon).", "r²SCAN relaxation, 128 runs (160 atoms): 96 to 1,049 s each on 16 vCPUs (AMD EPYC, Intel Xeon).", "HSE06 single point, 4 runs (160 atoms): 416 to 700 s each on 16 vCPUs (AMD EPYC, Intel Xeon)."]}